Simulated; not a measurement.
{"formula": "Mg4AuGa3", "space_group": "P4/mmm", "property": "plasma frequency and Fermi velocity", "method": {"name": "r²SCAN", "program": "The DFT code and BoltzTraP2 26.3.1", "known_error": "In our tests on 28 metals, its plasma frequencies missed the measured ones by 13% in the median and were mostly too high, most of all in the magnets Fe and FeSn, at 1.7 and 2.6 times the measured."}, "notes": ["BoltzTraP2 interpolated the bands from 5880 irreducible k-points. The sums over the Fermi surface are at 300 K, without spin–orbit coupling. The plasma frequency is Drude's, unscreened. All electrons are taken to have one mean free path λ, which isn't calculated. Correlations that make electrons heavier are left out."], "structure": {"cell": {"a": 4.59, "c": 6.927}, "sites": [["Mg", "4i", 0, 0.5, 0.2432], ["Au", "1a", 0, 0, 0], ["Ga", "1b", 0, 0, 0.5], ["Ga", "1c", 0.5, 0.5, 0], ["Ga", "1d", 0.5, 0.5, 0.5]], "relaxed_in": "r²SCAN", "starting_structure": "a calculated one from the Alexandria database"}, "values": {"plasma_frequency_eV": 8.68, "rms_fermi_velocity_1e5_m_per_s": 13.0, "resistivity_times_mean_free_path_1e-16_ohm_m2": 8.99, "lowest_plasma_frequency_eV": 8.64, "highest_plasma_frequency_eV": 8.74, "resistivity_times_mean_free_path_along_best_axis_1e-16_ohm_m2": 8.88, "resistivity_times_mean_free_path_along_worst_axis_1e-16_ohm_m2": 9.05}, "ground_state": {"method": "r²SCAN", "program": "dft", "energy_above_hull_meV_per_atom": 48, "magnetic_order": "none"}, "notes_on_the_results": {"notes": ["The plasma frequency is 8.64 eV in the ab plane and 8.74 along c, with a root mean square of 8.68. On their own k-mesh, these sums have 0.31 states per eV and atom at the Fermi level.", "The resistivity times λ is 9.05 × 10⁻¹⁶ Ω m² in the ab plane and 8.88 along c, with a harmonic mean of 8.99."]}, "run_times": {"this_property": ["r²SCAN single point with band energies, 2 runs (8 atoms, 294 k-points): 12 s (bands at 144 k-points) and 13 s (bands at 60 k-points) on 4 vCPUs (AMD EPYC).", "r²SCAN single point with band energies, 11 runs (8 atoms, 294 k-points): from 8 s (bands at 320 k-points) to 26 s (bands at 2,200 k-points) on 16 vCPUs, summing to 2.7 min.", "BoltzTraP2, band interpolation and Boltzmann transport, 5 runs (8 atoms, 5 bands): from 9 s (60 irreducible k-points) to 38 s (2,200 irreducible k-points) on 4 vCPUs (Intel Xeon), summing to 94 s.", "BoltzTraP2, band interpolation and Boltzmann transport (8 atoms, 5 bands, 5,880 irreducible k-points): 2.7 min on 32 vCPUs (AMD EPYC).", "Together these used 2.3 vCPU-hours."]}}